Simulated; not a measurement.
{"series": "decomposition of an adsorbed fragment, as the reaction changes (crystal: Si; face: (001)-2×1; cover of the other sites: none; other atom's group: Cl; strain: strained by +3.0% in its plane; at the two atoms of one dimer (Si–SiH₂Cl and Si–Cl))", "what_changes": "the reaction", "about": "These values are gathered from the members' own records, and the series may have further members that aren't given here. A pair of members is compared in the methods that have both. The methods disagree on it if two put it in opposite orders, each by more than any stated margin, and it's otherwise too close to tell if one is within that margin. Signs are counted likewise. A percentage is null where the mean size is within the margin. Agreement between methods doesn't show that they're right.", "quantities": [{"quantity": "the barrier from the lowest earlier minimum on the surface to the saddle, in eV"}, {"quantity": "the largest rise on the whole way from the reactants to the products, any desorption included, in eV"}, {"quantity": "the reaction energy, in eV", "methods_and_checks": ["Plane-wave PAW DFT on slabs in the DFT code, with no zero-point terms. A learned potential proposed the structures, r²SCAN+rVV10 converged them, and any other method is a single point on those. This sort of step missed our check against measurements. Against a barrier that we estimated from the measured lifetime of SiH₃ on Si(001) and an assumed prefactor, with zero-point terms added and the lowest of our mechanisms, r²SCAN+rVV10 was 0.34 eV too low (36% of its size). On the same structures the error was 0.34 eV (37%) in HSE06-D3(BJ), 0.53 eV (56%) in rev-vdW-DF2, 0.40 eV (43%) in RPBE. RPBE has no dispersion term, so can put a state that dispersion binds, as it does a large adsorbed molecule, far too high. The methods' agreement is therefore also counted without it."], "members": [{"member": "SiH₂Cl* → SiHCl* + H*", "note": "Its own record lists a doubt. In one of its states a bare dimer is flat, and the methods disagree on what that costs. In HSE06-D3(BJ), rev-vdW-DF2 and RPBE another of its products lies lower.", "r²SCAN+rVV10": -0.91, "HSE06-D3(BJ)": -0.68, "rev-vdW-DF2": -0.56, "RPBE": -0.59}, {"member": "SiH₂Cl* → SiH₂* + Cl*", "note": "Its own record lists a doubt. In one of its states a bare dimer is flat, and the methods disagree on what that costs. The program warned of one of its states in rev-vdW-DF2.", "r²SCAN+rVV10": -0.7, "HSE06-D3(BJ)": -0.49, "rev-vdW-DF2": -0.2, "RPBE": -0.21}], "agreement": {"margin": 0.03, "all methods but RPBE": {"on_each_member's_sign": {"agree": 2, "disagree": 0}, "on_each_pair's_order": {"agree": 1, "disagree": 0}}, "all methods": {"on_each_member's_sign": {"agree": 2, "disagree": 0}, "on_each_pair's_order": {"agree": 1, "disagree": 0}}, "HSE06-D3(BJ) against r²SCAN+rVV10": {"on_each_member's_sign": {"agree": 2, "disagree": 0}, "on_each_pair's_order": {"agree": 1, "disagree": 0}, "mean_difference": 0.22, "mean_absolute_difference_as_percent_of_the_mean_size": 27.3, "mean_absolute_difference_in_changes_between_members_as_percent_of_their_mean_size": 9.5}, "rev-vdW-DF2 against r²SCAN+rVV10": {"on_each_member's_sign": {"agree": 2, "disagree": 0}, "on_each_pair's_order": {"agree": 1, "disagree": 0}, "mean_difference": 0.425, "mean_absolute_difference_as_percent_of_the_mean_size": 52.8, "mean_absolute_difference_in_changes_between_members_as_percent_of_their_mean_size": 71.4}, "RPBE against r²SCAN+rVV10": {"on_each_member's_sign": {"agree": 2, "disagree": 0}, "on_each_pair's_order": {"agree": 1, "disagree": 0}, "mean_difference": 0.405, "mean_absolute_difference_as_percent_of_the_mean_size": 50.3, "mean_absolute_difference_in_changes_between_members_as_percent_of_their_mean_size": 81.0}}}]}